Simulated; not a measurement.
{"formula": "Zr3AlN", "space_group": "Cmcm", "property": "vacancy", "of": {"defect": "Zr vacancy", "site": ["Zr", "8f", 0, 0.3733, 0.0423], "charge": 0}, "method": {"name": "r²SCAN supercell, relaxed in a fixed cell", "program": "dft", "known_error": "In 25 pure metals the vacancy's energy was 0.3 eV from the measured one on average and up to 1.1 eV off; no alloy or metallic compound was checked, and of magnetic compounds only two oxides, whose O vacancies were 0.3 and 0.9 eV too high."}, "notes": ["It is in a supercell of 60 atoms that repeats every 10.1 Å.", "In the compound the chemical potential of Zr is at most its element's, and wherever it is lower, the vacancy costs less by as much.", "An element's sites are numbered in the order in which the structure lists them."], "values": {"formation_energy_with_its_atom_put_in_its_element_eV": 3.71, "the_same_with_no_atom_moved_eV": 4.21, "element_as": "ω-Zr (space group P6/mmm, lower in r²SCAN than its usual form)", "change_of_net_moment_muB": 0.0}, "structure": {"cell": {"a": 3.37, "b": 11.539, "c": 8.996}, "sites": [["Zr", "4c", 0, 0.0451, 0.25], ["Zr", "8f", 0, 0.3733, 0.0423], ["Al", "4c", 0, 0.7474, 0.25], ["N", "4a", 0, 0, 0]], "relaxed_in": "r²SCAN", "starting_structure": "a calculated one from the Materials Project"}, "ground_state": {"method": "r²SCAN", "program": "dft", "energy_above_hull_meV_per_atom": 0, "magnetic_order": "none"}, "notes_on_the_results": {"notes": ["Of the sites that DFT relaxed, the cheapest is Zr2.", "Relaxing moves the nearest atoms: 2 N by 0.12 Å outwards on average.", "A learned potential (PET-OMat) gave DFT its first guesses, and found no other low minimum by pushing the atoms around this vacancy. Also relaxed: Zr1, 0.11 eV higher (its largest move is Al's 0.21 Å)."]}, "run_times": {"this_property": ["The learned potential PET-OMat, relaxations of a supercell with a vacancy (59 atoms, 2 defect positions): 20 s on 16 vCPUs (Intel Xeon).", "r²SCAN relaxation in a fixed cell, 3 runs (16 k-points): from 80 s to 3.4 min (both of those: 59 atoms, 5 steps) on 16 vCPUs (AMD EPYC), summing to 7.4 min.", "r²SCAN single point, 9 runs: from 13 s (10 atoms, 864 k-points) to 4.8 min (59 atoms, 144 k-points) on 16 vCPUs, summing to 18 min.", "r²SCAN single point (10 atoms, 96 k-points): 3 s on 4 vCPUs (AMD EPYC).", "Together these used 6.8 vCPU-hours.", "Its runs, timed or not, include those on the perfect crystal, but not any shared ones behind its element's energy."]}}